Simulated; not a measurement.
{"formula": "LaCuNb2O7Br", "space_group": "P4/mmm", "property": "relaxed structure and formation energy", "method": {"name": "r²SCAN+U (U = 3 eV on Cu)", "program": "dft", "known_error": "On oxides, oxysalts and halides of mono- and divalent Cu in our tests, each left out of the fit of its elements' energies, it missed measured formation enthalpies by 0.02 eV per atom on average. Its competing phases and elements may have used one too. Put on one zero, their energies agreed within 0.13 meV per atom in nine of ten, but about one magnetic run in fifty ended in another state."}, "notes": ["A learned potential took the relaxation's first steps, and DFT finished it. No distortion of lower symmetry was looked for, except any that an order of spins or orbitals brings, so the crystal may be unstable against one.", "The hull is built from a list of measured and predicted phases of these elements, in the same method. Most of those were relaxed by a learned potential and then loosely by DFT, which in a few left the potential's cell as it was.", "The energies of the metals with a U, and of O₂, F₂ and Cl₂, each have a shift that is fitted to measured formation enthalpies.", "A label such as O1 counts that element's sites, in the structure's order.", "A real form can lie above another if it is made at high pressure or temperature. DFT can also misrank two forms, as r²SCAN puts rutile above anatase, and hcp Co above bcc.", "Its gap is called direct or indirect in the zone of the magnetic cell, which is twice as large as the crystal's primitive cell and folds its bands.", "In our tests on ten oxides and oxychlorides of divalent Cu, the gap in r²SCAN with a U missed measured ones by 0.4 eV on average, and was from 1.0 too narrow to 0.4 too wide.", "r²SCAN+U can choose the wrong magnetic order, or give one to a crystal that really has none."], "caution": "Some of these results are doubtful; see the notes after them.", "values": {"formation_energy_eV_per_atom": -2.724, "energy_above_hull_meV_per_atom": 38, "band_gap_eV": 0.96, "gap_is_direct": false, "least_direct_gap_eV": 0.98, "density_g_per_cm3": 5.42, "volume_Å3_per_atom": 14.82, "magnetic_order": "antiferromagnetic", "kind_of_order_is_decided_in_this_method": true, "net_moment_μB_per_formula_unit": 0.0, "dimensions_of_bonding": 3, "is_polar": false, "nearest_neighbours_Å": {"Nb–O": 1.78, "Cu–O": 1.85, "La–O": 2.66, "Cu–Br": 2.75}, "neighbours": {"La": "12 O (8 at 2.66 and 4 at 2.75 Å) [LaO₁₂ cuboctahedron]", "Cu": "2 O at 1.85 Å (180° apart) and 4 Br at 2.75 Å [CuO₂Br₄ octahedron]", "Nb": "6 O (1 at 1.78, 4 at 1.99 and 1 at 2.25 Å) [NbO₆ octahedron, uneven bonds, angles 78 to 102°]", "O1": "2 Nb at 2.25 Å (180° apart) and 4 La at 2.75 Å", "O2": "1 Nb at 1.78 Å and 1 Cu at 1.85 Å (Nb–O–Cu 180°)", "O3": "2 Nb at 1.99 Å (155° apart) and 2 La at 2.66 Å", "Br": "4 Cu at 2.75 Å"}, "shortest_distances_of_other_pairs_Å": {"La–Nb": 3.55, "Cu–Nb": 3.62, "La–La": 3.89, "Cu–Cu": 3.89, "Nb–Nb": 3.89}, "lowest_mixture_of_other_formulas": [{"formula": "LaNbO4", "space_group": "C2/c", "share_of_atoms": 0.5, "formation_energy_eV_per_atom": -3.523, "structure_is_from": "the Materials Project"}, {"formula": "CuNb2O6", "space_group": "P2_1/c", "share_of_atoms": 0.375, "formation_energy_eV_per_atom": -2.517, "structure_is_from": "the Materials Project"}, {"formula": "CuBr2", "space_group": "C2/m", "share_of_atoms": 0.125, "formation_energy_eV_per_atom": -0.459, "structure_is_from": "the Materials Project"}], "energy_above_that_mixture_meV_per_atom": 38}, "structure": {"cell": {"a": 3.893, "c": 11.735}, "sites": [["La", "1a", 0, 0, 0], ["Cu", "1d", 0.5, 0.5, 0.5], ["Nb", "2h", 0.5, 0.5, 0.1913], ["O", "1c", 0.5, 0.5, 0], ["O", "2h", 0.5, 0.5, 0.3427], ["O", "4i", 0, 0.5, 0.155], ["Br", "1b", 0, 0, 0.5]], "relaxed_in": "r²SCAN+U (U = 3 eV on Cu)", "before_relaxation": {"source": "a calculated one from the Materials Project", "space_group": "P4/mmm", "cell": {"a": 3.947, "c": 11.815}, "sites": [["La", "1a", 0, 0, 0], ["Cu", "1d", 0.5, 0.5, 0.5], ["Nb", "2h", 0.5, 0.5, 0.1913], ["O", "1c", 0.5, 0.5, 0], ["O", "2h", 0.5, 0.5, 0.344], ["O", "4i", 0, 0.5, 0.1552], ["Br", "1b", 0, 0, 0.5]]}}, "notes_on_the_results": {"notes": ["The formation energy is relative to double hcp La, Cu's fitted energy, bcc Nb, O₂'s fitted energy and solid Br₂.", "Another structure of this formula, one from the Materials Project in space group Pbam, lies 9 meV per atom below the crystal. That structure has a formation energy of −2.733 eV per atom and 14.9 Å³ per atom, and is listed with 48 atoms in its primitive cell. On its own mesh of k-points, that structure's gap is 1.2 eV in r²SCAN+U (a full calculation may find another magnetic order, and a gap that differs by about 1 eV).", "The relaxed crystal is itself among the listed phases, one from the Materials Project, and the Materials Project or the COD lists a sample in its space group.", "Occupations of the d shells' natural orbitals, out of 1 for each spin, with U = 3 eV on Cu: Cu, majority 1.00, 0.99 × 3, 0.97 and minority 1.00 × 2, 0.99 × 2, 0.37.", "The electrons with a U may settle in several states, and this is the lowest that a search found in this cell."]}, "run_times": {"relaxation_and_ground_state": ["r²SCAN+U single point, 13 runs: from 15 s (12 atoms, 144 k-points, light settings) to 33 s (24 atoms, 72 k-points, spin-polarised, light settings) on 4 vCPUs (AMD EPYC), summing to 5.3 min.", "r²SCAN+U single point, 5 runs (spin-polarised): from 15 s (24 atoms, 72 k-points, light settings) to 48 s (24 atoms, 400 k-points) on 16 vCPUs (AMD EPYC), summing to 1.9 min.", "r²SCAN+U search for the lowest filling of the orbitals, 2 runs (spin-polarised, light settings): 11 s (12 atoms, 16 k-points) and 25 s (24 atoms, 12 k-points) on 4 vCPUs (AMD EPYC).", "r²SCAN+U relaxation, 2 runs (spin-polarised): 12 s (12 atoms, 200 k-points, 6 steps) and 88 s (24 atoms, 400 k-points, 5 steps) on 16 vCPUs (AMD EPYC).", "r²SCAN+U single point with band energies, 3 runs (24 atoms, 400 k-points, spin-polarised): from 48 s (bands at 32 k-points) to 56 s (bands at 84 k-points) on 16 vCPUs (AMD EPYC), summing to 2.6 min.", "Together these used 2.1 vCPU-hours."]}}